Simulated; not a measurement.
{"step": "Ir(EtCp)(cod)* → Ir(cod)* + (EtCp)*", "covered_by": "(EtCp)*, 2 in the cell, or 1.1 a nm²", "abbreviations": {"EtCp": "ethylcyclopentadienyl, C7H9", "cod": "1,5-cyclooctadiene, C8H12"}, "face": "Ir(211)", "about": "Part of a network of reactions for the thermal atomic layer deposition of Ir on itself. The slab was cut from the crystal at rev-vdW-DF2's lattice (a = 3.859 Å), and is 8.5 Å thick, with its lowest 50% of atoms held. It has (111) terraces three atoms wide, between (100) steps. In rev-vdW-DF2's tests of this slab with Cl, CO and an adatom, a finer k-mesh than the energies' moved an energy of adsorption by up to 0.008 eV (0.4%), a wider cell (where the site was the same) by 0.009 eV (0.5%), and more held layers by 0.02 eV (1.2%), where the percentages are of those energies' mean size.", "method": "Plane-wave PAW DFT in our DFT code. rev-vdW-DF2 made the structures and vibrations, from starts that learned potentials proposed, and r²SCAN+rVV10, optB88-vdW and RPBE are single points on those structures. optB88-vdW is close kin to rev-vdW-DF2, so their agreement shows little. RPBE has no dispersion, so it binds large fragments too weakly, to the slab and to each other. A star marks what is adsorbed. Energies are electronic, with no zero-point energy unless they say so. PET-MAD ran with D3 dispersion. The slab is Ir120, with its lowest 60 atoms held, in a cell of 1.82 nm² by 30 Å, with a dipole correction. Its k-mesh is 2×2 shifted for structures and 2×2 shifted for energies, which are extrapolated from a Gaussian smearing of 0.2 eV. Each energy had a search for lower electronic states. rev-vdW-DF2's also tested for a magnet, and the other methods have spin only where it found one. In a bond or a structure the slab's atoms are marked (s) and the layer's (l), and z is from the slab's highest atom under the layer alone. Atoms count as bonded within 1.22 times the sum of their covalent radii plus 0.1 Å, and hollows of different stacking aren't told apart. Wavenumbers are with the slab held still, so by the reduced mass the stretch of a bond to one of its atoms is too low, by up to about half where that atom is much the lighter. The layer is held still too, so the stretch of a heavy atom's bond to one of its light atoms can be several times too low. The layer's copies are spectators, and whatever the equation names is added to them. Every structure has that same count, which stay whole on the slab but are arranged anew, and its energy is taken against the layer alone, as its own search arranged it, which needn't be the lowest way. What is added can squeeze the spectators into the rest of a small cell, which can cost more than on a wide face at this coverage. Only a metal atom that is added, bare or in a complex, may bond to spectators, and not if one of its ligands is their like. Any other bond to one counts as another species, and so as another step. Whether such a layer would form, or last at a process's temperature, isn't tested here. Each reactant and product is at its lowest found, in a cell of its own with the whole layer. But Ir(EtCp)(cod)* was sought by landing the free molecule, so a lower form may lie behind a barrier. A path may pass through such a form, and the values still count from the given one.", "the_layer_alone_in_rev-vdW-DF2": {"copies_by_their_bonds": {"C to 1 Ir (×5)": 2}}, "search": "The learned potential PET-MAD began 32 scans, tried tops in 80 further arrangements of the spectators, and refined the lowest. A further search put DFT's top on the clean face among the spectators. Another search began from a low pose of Ir(EtCp)(cod)* that DFT had relaxed. DFT tried only the lowest few paths, and a lower one may exist. Moves between sites, of the spectators too, are taken to be faster than the step.", "known_errors": ["Against 15 barriers of small molecules on Ru, Rh, Ir and NiAl, derived from measurements (three are those of functionals that match molecular beams, one of them RPBE), the mean absolute error was 0.41 eV (46% of the mean size) in rev-vdW-DF2, 0.50 (55%) in r²SCAN+rVV10, 0.35 (39%) in optB88-vdW and 0.16 (18%) in RPBE. On average rev-vdW-DF2 put the 7 from the gas 0.56 eV (77%) too low, the 5 splittings on the surface 0.29 eV (31%) too low and the 3 recombinations 0.28 eV (22%) too high. In rev-vdW-DF2, 29 differences between them of over 0.2 eV (0.87 on average) were 58% off, and 86% had the right sign. So rev-vdW-DF2 missed our pass mark (0.2 eV and 25%, with differences under 50% off and 85% right in sign). RPBE met it. Trends between faces are barely tested. No measured case had a halogen, a precursor or a large ligand, or was on Mo or a silicide.", "In all 26 whole reactions that were checked against tabulated enthalpies (of metal halides, carbonyls and RuO₄), all four methods put the way from the gaseous precursor to the film too far uphill, by a mean 1.6 to 1.9 eV a molecule (47% to 57% of the mean size). Their spread doesn't show this error, and how it's shared among the steps is unknown.", "That check is of clean faces. Among spectators only two values were checked, water's binding among O on Ru and CO's barrier to burning among O on Rh (with 0.44 of a layer, against the measured 0.5), and the mean absolute error was 0.18 eV (20% of the mean size) in rev-vdW-DF2, 0.33 (37%) in r²SCAN+rVV10, 0.18 (21%) in optB88-vdW and 0.27 (30%) in RPBE. These are too few for a pass.", "A lower arrangement may exist. A fragment that is no step's reactant has seldom had such a start.", "Of 161 random states and tops on covered faces, a search twice as long from another seed found one lower by over 0.1 eV for 29 (18%), by 1.12 eV at most, and only a higher one for 25. It found one for 1 of the 2 that had none.", "In 14 random cases with no spin in the narrower cells, VASP's r²SCAN+rVV10 gave the saddles' heights over their two ends within 0.008 eV of this program's on average (1.0% of their mean size), and 0.04 eV at worst."], "outcome": "The top is a saddle that was converged on DFT's forces, with a negative curvature along its mode. DFT relaxations from its two sides gave the structures before and after it. Those could stop at 0.05 eV/Å, so either may be a shelf and no true minimum.", "top_above_the_reactants_eV": {"covered": {"r²SCAN+rVV10": 1.31, "optB88-vdW": 1.22, "RPBE": 1.05}, "clean": {"r²SCAN+rVV10": 0.57, "optB88-vdW": 0.53, "RPBE": 0.15}}, "top_above_the_free_molecule_eV": {"covered": {"r²SCAN+rVV10": -3.13, "optB88-vdW": -2.34, "RPBE": 1.46, "signs": "differ, but only by RPBE's"}, "clean": {"rev-vdW-DF2": -3.81, "r²SCAN+rVV10": -4.58, "optB88-vdW": -3.63, "RPBE": -0.46}}, "rise_of_the_top_from_the_clean_face_eV": {"r²SCAN+rVV10": 1.44, "optB88-vdW": 1.3, "RPBE": 1.92, "signs": "agree"}, "rates": {"about": "By transition-state theory, at kT/h over the highest in free energy of the top and the two sides, with no tunnelling, diffusion or count of equivalent paths. Where two fragments meet, a constant is per site, and is to be multiplied by both coverages. The adsorbate's atoms vibrate harmonically on a rigid slab, with imaginary modes and those under 50 cm⁻¹ raised to that, which understates the entropy of what is loosely bound. They leave out the layer's own vibrations and the entropy of its arrangements. The products apart have no energy here, so no rise to them is counted.", "°C": [200, 300, 400], "forward": {"rev-vdW-DF2_zero_point_change_to_the_top_eV": -0.02, "rev-vdW-DF2_prefactor_over_the_top_at_300_°C_per_s": "6.9e+12", "log10_rate_constant_per_s": {"rev-vdW-DF2": [-0.5, 1.9, 3.5], "r²SCAN+rVV10": [-1.0, 1.4, 3.1], "optB88-vdW": [0.0, 2.3, 3.9], "RPBE": [1.8, 3.8, 5.1], "range": [2.8, 2.4, 2.0], "range_without_RPBE": [1.0, 0.9, 0.8]}}, "from_the_gas": {"about": "Of an ideal gas that is trapped at every collision, and then either leaves or takes this step, on 15 sites a nm². It assumes a free way to where the path begins, which may be a ready hole in the layer, so the real chance may be orders of magnitude lower.", "collisions_per_site_and_s_at_10_Pa": [4100.0, 3700.0, 3400.0], "log10_chance_per_collision_if_the_way_in_is_free": {"rev-vdW-DF2": [0.0, 0.0, 0.0], "r²SCAN+rVV10": [0.0, 0.0, 0.0], "optB88-vdW": [0.0, 0.0, 0.0], "RPBE": [-22.5, -19.9, -18.0], "range": [22.5, 19.9, 18.0], "range_without_RPBE": [0.0, 0.0, 0.0]}}}, "in_rev-vdW-DF2": {"apart": {"Ir(EtCp)(cod)*": "Ir to 5 Ir; C to 1 Ir (×5)"}, "along_the_path": {"before": {"eV_against_the_top_on_the_structures_mesh": -0.47, "parting_Ir1–C14_Å": 2.31, "bonded": "Ir to 5 Ir; C to 1 Ir (×6)"}, "top": {"eV_against_the_top_on_the_structures_mesh": 0.0, "parting_Ir1–C14_Å": 3.28, "bonded": "Ir to 4 Ir; C to 1 Ir (×6)"}, "after": {"eV_against_the_top_on_the_structures_mesh": -1.21, "parting_Ir1–C14_Å": 4.48, "bonded": "Ir to 5 Ir; C to 1 Ir (×6)"}}, "at_the_top": {"bonds_to_the_slab_Å": {"Ir1–Ir(s)": [2.57, 2.66, 2.96, 3.04], "C9–Ir(s)": [2.07], "C10–Ir(s)": [2.2], "C12–Ir(s)": [2.09], "C14–Ir(s)": [2.23], "C16–Ir(s)": [2.14], "C30–Ir(s)": [2.16]}, "own_bonds_Å": {"C2–C6": 1.52, "C6–C9": 1.53, "C9–C10": 1.5, "C10–C12": 1.5, "C12–C14": 1.5, "C9–C16": 1.51, "C14–C16": 1.5, "Ir1–C18": 2.09, "Ir1–C20": 2.18, "C18–C20": 1.43, "C20–C22": 1.51, "C22–C25": 1.53, "Ir1–C28": 2.13, "C25–C28": 1.53, "C28–C30": 1.5, "C30–C32": 1.52, "C18–C35": 1.51, "C32–C35": 1.54}, "bader_charge_e": -0.41, "bader_charges_e": {"Ir1": 0.23, "C2": 0.02, "C6": 0.06, "C9": -0.1, "C10": -0.09, "C12": -0.08, "C14": -0.1, "C16": -0.14, "C18": -0.07, "C20": -0.1, "C22": 0.06, "C25": 0.04, "C28": -0.09, "C30": -0.1, "C32": 0.04, "C35": 0.01}, "work_function_eV": {"the_layer_alone": 4.48, "with_it": 3.94}, "wavenumbers_cm-1": "40i 60 77 86 99 108 117 139 151 162 181 218 222 238 261 263 285 302 343 348 383 400 406 476 506 510 514 571 576 605 646 662 692 731 732 765 771 795 801 803 857 860 870 892 902 915 929 938 941 961 964 973 980 983 1011 1021 1031 1037 1050 1078 1083 1095 1136 1144 1146 1177 1187 1199 1207 1214 1231 1238 1249 1271 1280 1287 1300 1302 1308 1327 1335 1337 1374 1388 1405 1414 1420 1424 1428 1449 2517 2695 2860 2871 2878 2883 2885 2888 2912 2928 2932 2939 2945 2958 2960 2968 2969 3005 3037 3079 3118", "to_the_nearest_spectators_Å": ["H21–H(l) 1.77", "H13–C(l) 2.43"]}}, "notes": ["In RPBE the reactant lies above the free molecule at this structure, so barriers and rates from that state mean little there."], "doubts": ["The barrier to getting through the layer from the gas has no estimate here, and may be what limits this step.", "Some of these results are doubtful; see the notes after them."], "notes_on_the_results": {"doubts": ["Ir(EtCp)(cod)* has a ring that lies on the surface, and holds its Ir by only one carbon, so it's well on the way to splitting.", "Ir(EtCp)(cod)* on the clean face has a ring that lies on the slab, and holds its Ir by only one carbon, so it's well on the way to splitting."]}, "run_times": ["a search for a fragment's layers with the learned potential PET-MAD (280 atoms): 9,107 s on 16 vCPUs (Intel Xeon).", "anneals by molecular dynamics, and relaxations with a learned potential, and not DFT (152 atoms): 111 s on one shared H100.", "relaxations with a learned potential, and not DFT (152 atoms): 2 s on one shared H100.", "rev-vdW-DF2 relaxation of a slab in our DFT code, 5 runs (152 atoms): 386 to 982 s each on 16 vCPUs (AMD EPYC).", "rev-vdW-DF2 single point on a slab in our DFT code, with a search for lower electronic states, 3 runs (152 to 189 atoms): 108 to 800 s each on 16 vCPUs (AMD EPYC).", "a search for a fragment's poses with the learned potential PET-MAD (157 atoms): 911 s on 16 vCPUs (AMD EPYC).", "a search for a step's saddles with the learned potential PET-MAD, 4 runs (157 to 189 atoms): 1,363 to 5,663 s each on 16 vCPUs (AMD EPYC, Intel Xeon).", "a search for a fragment's poses among spectators with the learned potential PET-MAD (189 atoms): 1,173 s on 16 vCPUs (Intel Xeon).", "rev-vdW-DF2 search for a saddle and its ends in our DFT code, with the learned potential PET-MAD choosing the steps, 3 runs (189 atoms): 11,191 to 21,277 s each on 16 vCPUs (Intel Xeon).", "r²SCAN+rVV10 single point on a slab in our DFT code, with a search for lower electronic states, 2 runs (152 to 189 atoms): 688 to 693 s each on 16 vCPUs (Intel Xeon).", "optB88-vdW single point on a slab in our DFT code, with a search for lower electronic states, 2 runs (152 to 189 atoms): 112 to 133 s each on 16 vCPUs (AMD EPYC).", "RPBE single point on a slab in our DFT code, with a search for lower electronic states, 2 runs (152 to 189 atoms): 108 to 298 s each on 16 vCPUs (AMD EPYC).", "rev-vdW-DF2 relaxation of a held top in our DFT code, with the learned potential PET-MAD choosing the steps (189 atoms): 459 s on 16 vCPUs (AMD EPYC).", "rev-vdW-DF2 force constants of an adsorbate by finite differences in our DFT code, 7 runs (189 atoms): 1,509 to 3,652 s each on 16 vCPUs (AMD EPYC, Intel Xeon)."]}